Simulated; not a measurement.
{"formula": "SrMn3(AsO4)3", "space_group": "Imma", "property": "relaxed structure and formation energy", "method": {"name": "r²SCAN+U (U = 1.7 eV on Mn)", "program": "dft", "known_error": "On oxides and halides with a U in our tests, it missed measured formation enthalpies by 0.03 eV per atom and volumes by 1% on average. Its competing phases and elements may have used any of our builds. Put on one zero, their energies agreed within 0.13 meV per atom in nine of ten, but about one magnetic run in fifty ended in another state."}, "notes": ["A learned potential took the relaxation's first steps, and DFT finished it. No distortion of lower symmetry was looked for, except any that an order of spins or orbitals brings, so the crystal may be unstable against one.", "The hull is built from a list of measured and predicted phases of these elements, in the same method. Most of those were relaxed by a learned potential and then loosely by DFT, which in a few left the potential's cell as it was.", "The energies of the metals with a U, and of O₂, F₂ and Cl₂, each have a shift that is fitted to measured formation enthalpies.", "A label such as Mn1 counts that element's sites, in the structure's order.", "The formation energy is relative to fcc Sr (ferromagnetic in r²SCAN, unlike the real metal; the moments lower that metal by about 8 meV per Sr atom), Mn's fitted energy, black As (not its usual form) and O₂'s fitted energy.", "Our list of phases has no other structure of this formula, so none was compared.", "Its gap is called direct or indirect in the zone of the magnetic cell, which is twice as large as the crystal's primitive cell and folds its bands.", "In our tests on oxides of divalent Mn or Ni, the gap in r²SCAN with a U was mostly too narrow, by up to 1.8 eV.", "r²SCAN+U can choose the wrong magnetic order, or give one to a crystal that really has none."], "caution": "Some of these results are doubtful; see the notes after them.", "structure": {"cell": {"a": 10.529, "b": 14.228, "c": 6.817}, "sites": [["Sr", "4e", 0, 0.25, 0.4169], ["Mn", "4a", 0, 0, 0], ["Mn", "8g", 0.25, 0.6338, 0.25], ["As", "4e", 0, 0.25, 0.9313], ["As", "8g", 0.25, 0.0735, 0.25], ["O", "8h", 0, 0.1546, 0.0756], ["O", "8i", 0.1223, 0.25, 0.7681], ["O", "16j", 0.1348, 0.0098, 0.8054], ["O", "16j", 0.1983, 0.1375, 0.4392]], "relaxed_in": "r²SCAN+U (U = 1.7 eV on Mn)", "before_relaxation": {"source": "a guess, made by putting other elements into another crystal's structure, and relaxing or resizing it with learned potentials", "space_group": "Imma", "cell": {"a": 10.546, "b": 14.196, "c": 6.806}, "sites": [["Sr", "4e", 0, 0.25, 0.4118], ["Mn", "4a", 0, 0, 0], ["Mn", "8g", 0.25, 0.6343, 0.25], ["As", "4e", 0, 0.25, 0.9289], ["As", "8g", 0.25, 0.0715, 0.25], ["O", "8h", 0, 0.154, 0.0754], ["O", "8i", 0.1228, 0.25, 0.7653], ["O", "16j", 0.1349, 0.0122, 0.8074], ["O", "16j", 0.1969, 0.1361, 0.4401]]}}, "values": {"formation_energy_eV_per_atom": -1.996, "energy_above_hull_meV_per_atom": 0, "band_gap_eV": 0.63, "gap_is_direct": true, "least_direct_gap_eV": 0.63, "density_g_per_cm3": 4.35, "volume_Å3_per_atom": 13.44, "magnetic_order": "antiferromagnetic", "kind_of_order_is_decided_in_this_method": true, "net_moment_μB_per_formula_unit": 0.0, "dimensions_of_bonding": 3, "is_polar": false, "nearest_neighbours_Å": {"As–O": 1.67, "Mn–O": 1.95, "Sr–O": 2.64}, "neighbours": {"Sr": "8 O (4 at 2.64, 2 at 2.69 and 2 at 2.72 Å)", "Mn1": "6 O (4 at 1.95 and 2 at 2.26 Å) [MnO₆ octahedron, uneven bonds, angles 85 to 95°]", "Mn2": "6 O (2 at 2.14, 2 at 2.17 and 2 at 2.19 Å) [MnO₆ octahedron, angles 72 to 105°]", "As1 and As2": "4 O at 1.67 to 1.74 Å [AsO₄ tetrahedron, angles 94 to 116°]", "O1 and O4": "1 As at 1.67 to 1.68 Å, 1 Mn at 2.19 to 2.26 Å (As–O–Mn 131°) and 1 Sr at 2.64 to 2.69 Å", "O2": "1 As at 1.70 Å, 2 Mn at 2.14 Å and 1 Sr at 2.72 Å", "O3": "1 As at 1.74 Å and 2 Mn at 1.95 and 2.17 Å"}, "shortest_distances_of_other_pairs_Å": {"Mn–Mn": 3.31, "Sr–Mn": 3.85}, "lowest_mixture_of_other_formulas": [{"formula": "Mn2O(AsO4)", "space_group": "Pnnm", "share_of_atoms": 0.421, "formation_energy_eV_per_atom": -1.841, "structure_is_from": "the Materials Project"}, {"formula": "Mn2As2O7", "space_group": "C2/m", "share_of_atoms": 0.289, "formation_energy_eV_per_atom": -1.753, "structure_is_from": "the Materials Project"}, {"formula": "Sr3(AsO4)2", "space_group": "R-3m", "share_of_atoms": 0.171, "formation_energy_eV_per_atom": -2.61, "structure_is_from": "the Materials Project"}, {"formula": "SrAs2O6", "space_group": "P6_3/mcm", "share_of_atoms": 0.118, "formation_energy_eV_per_atom": -2.033, "structure_is_from": "the Materials Project"}], "energy_above_that_mixture_meV_per_atom": -26}, "notes_on_the_results": {"notes": ["Through its 8 O, Sr shares edges with 4 Mn and 2 As, and corners with 2 Mn and 4 As. Through its 6 O, Mn1 shares corners with 2 Sr, 4 Mn (Mn–O–Mn 126°) and 6 As. Through its 6 O, Mn2 shares edges with 2 Sr, 1 Mn and 1 As, and corners with 2 Mn (Mn–O–Mn 126°) and 4 As. Through its 4 O, As1 shares edges with 2 Sr, and corners with 6 Mn. Through its 4 O, As2 shares an edge with 1 Mn, and corners with 2 Sr and 4 Mn.", "The relaxed crystal is itself among the listed phases, one built by analogy with a form of SrMn₃P₃O₁₂.", "Occupations of the d shells' natural orbitals, out of 1 for each spin, with U = 1.7 eV on Mn: Mn1, majority 1.00, 0.99 × 2, 0.98, 0.51 and minority 0.21, 0.12, 0.08, 0.04 × 2; Mn2, majority 1.00 × 2, 0.99, 0.98, 0.97 and minority 0.09 × 2, 0.03 × 2, 0.02.", "The electrons with a U may settle in several states, and this is the lowest that a search found in this cell."]}, "run_times": {"relaxation_and_ground_state": ["The learned potential PET-OMat, first guess at the structure, which DFT may not use (38 atoms): 11 s on 4 vCPUs (AMD EPYC).", "r²SCAN+U single point, 28 runs (spin-polarised): from 11 s (76 atoms, 8 k-points, light settings) to 2.1 min (38 atoms, 96 k-points) on 16 vCPUs, summing to 17 min.", "r²SCAN+U search for the lowest filling of the orbitals (38 atoms, 9 k-points, spin-polarised, light settings): 72 s on 4 vCPUs (Intel Xeon).", "r²SCAN+U search for the lowest filling of the orbitals (76 atoms, 4 k-points, spin-polarised, light settings): 55 s on 16 vCPUs (Intel Xeon).", "r²SCAN+U relaxation, 4 runs (spin-polarised): from 51 s (38 atoms, 45 k-points, 6 steps) to 93 s (76 atoms, 24 k-points, 5 steps) on 16 vCPUs (Intel Xeon), summing to 4.8 min.", "r²SCAN+U single point with band energies, 2 runs (76 atoms, 48 k-points, spin-polarised): 3.0 min (bands at 28 k-points) and 5.0 min (bands at 57 k-points) on 16 vCPUs (Intel Xeon).", "Together these used 8.4 vCPU-hours."]}}